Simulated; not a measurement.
{"step": "MoOCl4* → MoOCl3* + Cl*", "covered_by": "I*, 7 in the cell, or 5.2 a nm²", "face": "Mo₃Si(110)", "about": "Part of a network of reactions for the thermal atomic layer deposition of Mo3Si on itself. The slab was cut from the crystal at rev-vdW-DF2's lattice (a = 4.891 Å), and is 6.7 Å thick, with its lowest 44% of atoms held and Si outermost. In rev-vdW-DF2 it had the lowest surface energy of 15 endings of 5 low-index faces that aren't polar, each in its smallest cell, at chemical potentials midway between those of the film's equilibria with its two neighbouring solids. In rev-vdW-DF2's tests of this slab with Cl, CO and an adatom, a finer k-mesh than the energies' moved an energy of adsorption by up to 0.008 eV (0.5%), a wider cell (where the site was the same) by 0.005 eV (0.3%), and more held layers by 0.05 eV (3.1%), where the percentages are of those energies' mean size.", "method": "Plane-wave PAW DFT in our DFT code. rev-vdW-DF2 made the structures and vibrations, from starts that learned potentials proposed, and r²SCAN+rVV10, optB88-vdW and RPBE are single points on those structures. optB88-vdW is close kin to rev-vdW-DF2, so their agreement shows little. RPBE has no dispersion, so it binds large fragments too weakly, to the slab and to each other. A star marks what is adsorbed. Energies are electronic, with no zero-point energy unless they say so. PET-MAD ran with D3 dispersion. The slab is Mo48Si24, with its lowest 32 atoms held, in a cell of 1.35 nm² by 25 Å, with a dipole correction. Its k-mesh is 2×2 shifted for structures and 3×3 shifted for energies, which are extrapolated from a Gaussian smearing of 0.2 eV. Each energy had a search for lower electronic states. rev-vdW-DF2's also tested for a magnet, and the other methods have spin only where it found one. In a bond or a structure the slab's atoms are marked (s) and the layer's (l), and z is from the slab's highest atom under the layer alone. Atoms count as bonded within 1.22 times the sum of their covalent radii plus 0.1 Å, and hollows of different stacking aren't told apart. Wavenumbers are with the slab held still, so by the reduced mass the stretch of a bond to one of its atoms is too low, by up to about half where that atom is much the lighter. The layer is held still too, so the stretch of a heavy atom's bond to one of its light atoms can be several times too low. The layer's copies are spectators, and whatever the equation names is added to them. Every structure has that same count, which stay whole on the slab but are arranged anew, and its energy is taken against the layer alone, as its own search arranged it, which needn't be the lowest way. What is added can squeeze the spectators into the rest of a small cell, which can cost more than on a wide face at this coverage. Only a metal atom that is added, bare or in a complex, may bond to spectators, and not if one of its ligands is their like. Any other bond to one counts as another species, and so as another step. Whether such a layer would form, or last at a process's temperature, isn't tested here. Each reactant and product is at its lowest found, in a cell of its own with the whole layer. But MoOCl4* was sought by landing the free molecule, so a lower form may lie behind a barrier. A path may pass through such a form, and the values still count from the given one.", "the_layer_alone_in_rev-vdW-DF2": {"copies_by_their_bonds": {"I to 1 Mo and 1 Si": 7}}, "search": "The learned potential PET-MAD began 18 scans and 40 guesses with the bonds half made, tried tops in 64 further arrangements of the spectators, and refined the lowest. DFT tried 1 of its lowest paths, and a lower one may exist. Moves between sites, of the spectators too, are taken to be faster than the step.", "known_errors": ["Against 15 barriers of small molecules on Ru, Rh, Ir and NiAl, derived from measurements (three are those of functionals that match molecular beams, one of them RPBE), the mean absolute error was 0.41 eV (46% of the mean size) in rev-vdW-DF2, 0.50 (55%) in r²SCAN+rVV10, 0.35 (39%) in optB88-vdW and 0.16 (18%) in RPBE. On average rev-vdW-DF2 put the 7 from the gas 0.56 eV (77%) too low, the 5 splittings on the surface 0.29 eV (31%) too low and the 3 recombinations 0.28 eV (22%) too high. In rev-vdW-DF2, 29 differences between them of over 0.2 eV (0.87 on average) were 58% off, and 86% had the right sign. So rev-vdW-DF2 missed our pass mark (0.2 eV and 25%, with differences under 50% off and 85% right in sign). RPBE met it. Trends between faces are barely tested. No measured case had a halogen, a precursor or a large ligand, or was on Mo or a silicide.", "In all 26 whole reactions that were checked against tabulated enthalpies (of metal halides, carbonyls and RuO₄), all four methods put the way from the gaseous precursor to the film too far uphill, by a mean 1.6 to 1.9 eV a molecule (47% to 57% of the mean size). Their spread doesn't show this error, and how it's shared among the steps is unknown.", "That check is of clean faces. Among spectators only two values were checked, water's binding among O on Ru and CO's barrier to burning among O on Rh (with 0.44 of a layer, against the measured 0.5), and the mean absolute error was 0.18 eV (20% of the mean size) in rev-vdW-DF2, 0.33 (37%) in r²SCAN+rVV10, 0.18 (21%) in optB88-vdW and 0.27 (30%) in RPBE. These are too few for a pass.", "A lower arrangement may exist. A fragment that is no step's reactant has seldom had such a start.", "Of 161 random states and tops on covered faces, a search twice as long from another seed found one lower by over 0.1 eV for 29 (18%), by 1.12 eV at most, and only a higher one for 25. It found one for 1 of the 2 that had none.", "In 14 random cases with no spin in the narrower cells, VASP's r²SCAN+rVV10 gave the saddles' heights over their two ends within 0.008 eV of this program's on average (1.0% of their mean size), and 0.04 eV at worst."], "outcome": "On the lowest proposed path DFT couldn't converge this step's saddle, so the barrier is only an estimate, which may be too high or too low. The top is no stationary point: DFT relaxed it with its reacting coordinates held where PET-MAD's path was highest, and with springs on any other bond within the adsorbate that was about to part. ", "top_above_the_reactants_eV": {"clean": {"rev-vdW-DF2": 0.08, "r²SCAN+rVV10": 0.06, "optB88-vdW": 0.05, "RPBE": 0.01}}, "top_above_the_free_molecule_eV": {"clean": {"rev-vdW-DF2": -3.41, "r²SCAN+rVV10": -3.62, "optB88-vdW": -3.44, "RPBE": -1.62}}, "in_rev-vdW-DF2": {"apart": {"MoOCl4*": "Cl to 1 Mo; O to 1 Si; Mo to a spectator's I"}, "at_the_top": {"bonds_to_the_slab_Å": {"Cl4–Si(s)": [2.21], "Cl4–Mo(s)": [2.6], "O6–Si(s)": [1.73]}, "own_bonds_Å": {"Mo1–Cl2": 2.26, "Mo1–Cl3": 2.31, "Mo1–Cl5": 2.27, "Mo1–O6": 1.84}, "bader_charge_e": -1.42, "bader_charges_e": {"Mo1": 1.86, "Cl2": -0.45, "Cl3": -0.48, "Cl4": -0.67, "Cl5": -0.46, "O6": -1.24}, "work_function_eV": {"the_layer_alone": 4.86, "with_it": 5.45}, "moment_of_the_cell_μB": 1.43, "wavenumbers_cm-1": "21 57 65 87 95 104 126 133 135 143 176 195 262 324 339 384 398 646", "to_the_nearest_spectators_Å": ["Mo1–I(l) 2.90", "Cl3–I(l) 3.45", "Cl4–I(l) 3.52"], "structure_Å": "Mo1 0.00 0.00 3.58; Cl2 2.04 -0.34 4.48; Cl3 -0.84 -1.97 4.46; Cl4 2.29 -2.11 1.61; Cl5 -1.17 1.31 5.01; O6 -0.48 -0.41 1.85; Mo(s) 1.85 -0.99 -0.69; Si(s) 3.45 -2.99 -0.05; Si(s) -0.47 -0.11 0.14; I(l) 1.02 2.44 2.39; I(l) -3.24 -2.48 2.05; I(l) 4.80 0.33 2.05"}}, "notes": ["MoOCl4* is bound differently on the clean face (Mo to 2 Mo and 1 Si; Cl to 1 Mo (×2); Cl to 1 Si; O to 1 Mo and 1 Si), so the two faces' values are of unlike states.", "The two faces' tops are bound in unlike ways, so their difference includes a change of path."], "doubts": ["The barrier to getting through the layer from the gas has no estimate here, and may be what limits this step."], "run_times": ["a search for a fragment's layers with the learned potential PET-MAD (84 atoms): 1,198 s on 16 vCPUs (AMD EPYC).", "anneals by molecular dynamics, and relaxations with a learned potential, and not DFT (79 atoms): 34 s on one shared H100.", "relaxations with a learned potential, and not DFT (79 atoms): 1 s on one shared H100.", "rev-vdW-DF2 relaxation of a slab in our DFT code, 4 runs (79 atoms): 76 to 94 s each on 16 vCPUs (AMD EPYC).", "rev-vdW-DF2 single point on a slab in our DFT code, with a search for lower electronic states, 4 runs (79 to 85 atoms): 55 to 465 s each on 16 vCPUs (AMD EPYC).", "a search for a fragment's poses with the learned potential PET-MAD (78 atoms): 909 s on 16 vCPUs (AMD EPYC).", "a search for a step's saddles with the learned potential PET-MAD, 2 runs (78 to 85 atoms): 491 to 963 s each on 16 vCPUs (AMD EPYC).", "a search for a fragment's poses among spectators with the learned potential PET-MAD (85 atoms): 1,101 s on 16 vCPUs (Intel Xeon).", "rev-vdW-DF2 search for a saddle and its ends in our DFT code, with the learned potential PET-MAD choosing the steps (85 atoms): 3,097 s on 16 vCPUs (AMD EPYC).", "r²SCAN+rVV10 single point on a slab in our DFT code, with a search for lower electronic states, 2 runs (79 to 85 atoms): 261 to 524 s each on 16 vCPUs (AMD EPYC).", "optB88-vdW single point on a slab in our DFT code, with a search for lower electronic states, 2 runs (79 to 85 atoms): 75 to 494 s each on 16 vCPUs (AMD EPYC, Intel Xeon).", "RPBE single point on a slab in our DFT code, with a search for lower electronic states, 2 runs (79 to 85 atoms): 43 to 234 s each on 16 vCPUs (AMD EPYC).", "rev-vdW-DF2 force constants of an adsorbate by finite differences in our DFT code (85 atoms): 902 s on 16 vCPUs (AMD EPYC)."]}